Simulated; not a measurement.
{"formula": "Cs2AgZnF6", "space_group": "I4/mmm", "property": "magnetic ground state among collinear orders", "method": {"name": "r²SCAN", "program": "dft", "known_error": "On oxides and halides that come out as metals without a U in our tests, it told rightly whether a magnet has a net moment or is an antiferromagnet in 25 of 44, and gave moments to 32 of 38 that have no magnetic order. Its competing phases and elements may have used any of our builds. Put on one zero, their energies agreed within 0.13 meV per atom in nine of ten, but about one magnetic run in fifty ended in another state."}, "notes": ["The moments are spins alone, and a site's is that within a sphere whose radius is about 0.4 of its atom's shortest bond.", "A label such as F2 counts that element's sites, in the structure's order.", "Without a U, r²SCAN can turn an insulating oxide or halide with moments into a metal.", "r²SCAN can give a metal moments that are too large, or that the real one lacks, and can choose the wrong order."], "caution": "Some of these results are doubtful; see the notes after them.", "values": {"magnetic_order": "antiferromagnetic", "kind_of_order_is_decided_in_this_method": true, "net_moment_μB_per_formula_unit": 0.0, "site_moments_μB": {"Ag": [0.5, -0.5], "F2": [0.04, -0.04], "F1": [0.11, -0.11]}, "list_of_orders_from_another_structure_or_filling": [{"order": "parallel spins", "energy_meV_per_magnetic_atom": 0}, {"order": "the ground state's order (spins opposed in 1/3 of the Ag–Ag pairs at 6.12 Å)", "energy_meV_per_magnetic_atom": 6.6}, {"order": "spins opposed in half of the Ag–Ag pairs at 6.12 Å", "energy_meV_per_magnetic_atom": 7.1}, {"order": "spins opposed in 2/3 of the Ag–Ag pairs at 6.12 Å (0.4 μB on Ag)", "energy_meV_per_magnetic_atom": 30}]}, "structure": {"cell": {"a": 6.201, "c": 8.512}, "sites": [["Cs", "4d", 0, 0.5, 0.25], ["Ag", "2a", 0, 0, 0], ["Zn", "2b", 0, 0, 0.5], ["F", "4e", 0, 0, 0.2464], ["F", "8h", 0.2719, 0.2719, 0]], "relaxed_in": "r²SCAN", "starting_structure": "a calculated one from the Alexandria database"}, "ground_state": {"method": "r²SCAN", "program": "dft", "energy_above_hull_meV_per_atom": 31}, "notes_on_the_results": {"notes": ["By their coarse meshes of k-points, the list's energies can be several meV off.", "The runs in the list of orders had another structure, spin state or filling of the orbitals than the ground state, so their energies don't measure the coupling of its spins.", "The crystal's relaxation began in space group Fm-3m with 10 atoms in the primitive cell, and didn't keep that symmetry.", "Spins are opposed in half of the Ag–Ag pairs at 6.11 Å and in none at 6.20 Å. The spins form (001) layers 4.3 Å apart, two up and two down. In the usual cubic axes of the undistorted crystal, they are (100) layers. With its spins parallel, the net moment is 1.00 μB per formula unit, which counts the spin outside the spheres too.", "This is the lowest state found from nine collinear starts. The list's distances and energies, per Ag, are from rougher runs with fewer k-points, on the structure to which parallel spins first relaxed. With the two compared states relaxed and with the full k-points, this state lies 5.0 meV per Ag below parallel spins. The list leaves out the state without moments, which lies at +41.", "This order ends lower than in the list, after a relaxation that strains the crystal by up to 1.6% and shifts atoms by up to 0.15 Å.", "Parallel spins gain 65 meV per Ag on leaving the crystal's symmetry, under which the electrons share a degenerate level's orbitals equally. That comes from filling some of those orbitals rather than others, together with the distortion, and mostly from the filling if the atoms hardly move. The comparison of the orders allows for it."]}}